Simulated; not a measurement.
{"formula": "Ca5Au2Ge2", "space_group": "Cmce", "property": "Mössbauer parameters", "of": {"nucleus": "197Au"}, "method": {"name": "r²SCAN", "program": "dft", "known_error": "Those of linear gold(I) were 11 to 38% too small, and those of square-planar gold(III) up to 1.9 mm/s off, most of all where the measured one is near zero."}, "notes": ["Spin–orbit coupling is left out, which can move the gradients at and beside Au. In our tests it moved some heavy elements' by next to nothing, and Bi's in Bi₂Se₃ by over half.", "Where the asymmetry is near 1, the signs and Vzz's axis say little.", "The line was fitted to shifts from −1.47 to +2.45 mm/s, so one outside that range may be further off."], "structure": {"cell": {"a": 15.595, "b": 7.751, "c": 7.795}, "sites": [["Ca", "4a", 0, 0, 0], ["Ca", "16g", 0.1364, 0.1756, 0.3284], ["Au", "8d", 0.2072, 0, 0], ["Ge", "8f", 0, 0.1176, 0.618]], "relaxed_in": "r²SCAN", "starting_structure": "a calculated one from the Alexandria database"}, "values": {"sites": {"Au": {"isomer_shift_mm_per_s": null, "quadrupole_splitting_mm_per_s": -0.77, "Vzz_1e21_V_per_m2": -6.57, "asymmetry": 0.82, "Vzz_axis": "at 26° to its shortest bond (to Ca)"}}}, "ground_state": {"method": "r²SCAN", "program": "dft", "energy_above_hull_meV_per_atom": 57, "magnetic_order": "none"}, "notes_on_the_results": {"notes": ["The parameters are for atoms at rest. Velocities are for the γ ray of 77.3 keV. The splitting has the sign of eQVzz, for the ground level's tabulated quadrupole moment Q of +547 mb (Stone, IAEA, INDC(NDS)-0833, 2021).", "At Au the isomer shift comes out as +7.55 mm/s.", "By Löwdin's projections in the DFT code, Au's d orbitals hold 9.73 electrons, and dxy + dx²−y² − (dxz + dyz)/2 − dz² is −0.01, with z along the axis of Vzz. These counts move charge from anions to cations, so they compare only between sites with like neighbours, and to about 0.03 electron. A positive imbalance makes Vzz more positive, but uneven p orbitals, which aren't counted, often outweigh it.", "The isomer shift is against a source in Pt, from the density at the nucleus by a straight line that is fitted to the measured shifts of 12 sites. It misses those by nearly a fifth of their range, so the shift isn't given as a value."]}, "run_times": {"this_property": ["r²SCAN single point with electric field gradients (18 atoms, 384 k-points): 2.1 min on 4 vCPUs (Intel Xeon).", "r²SCAN single point with electric field gradients on a coarser k-mesh as a check (18 atoms, 200 k-points): 2.2 min on 4 vCPUs (Intel Xeon).", "r²SCAN single point (18 atoms, 200 k-points): 26 s on 16 vCPUs (Intel Xeon).", "Together these used 24 vCPU-minutes."]}}